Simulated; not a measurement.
{"film": "amorphous AlN", "guest": "Ru", "charge": "+1", "method": "Plane-wave PAW DFT in our DFT code, at Γ, in fixed periodic cells with one added atom of the guest. Many starts were proposed by a learned potential, and r²SCAN found every structure here, with a cutoff of 330 eV, coarse grids and a held total spin. Energies are single points at those structures, with a free spin and the program's search for lower electronic states, in r²SCAN, r²SCAN+rVV10 and PBEsol at 570 eV, and in HSE06 and DD-PBE0 at 510 eV. (The cutoffs are smooth, and the program's warnings quote their upper ends, 10% higher.) Another method may prefer another site, spin or path than r²SCAN's. DD-PBE0 is PBE0 with 1/ε∞ of exact exchange, here 0.23. A full shell with a wide gap was tested for a magnetic state only in r²SCAN. There is no spin–orbit coupling, and no thermal or zero-point term. A cell's highest filled and lowest empty Kohn–Sham levels are given where they lie at the guest, shifted for its images, which can put them outside the gap.", "cells": "The film is modelled by 6 periodic cells, with no surface, which were chosen from 12 for a low energy and a wide gap. First the learned potential PET-MAD-S 1.6 quenched them from the melt at a median rate of about 100 K/ps, with springs to keep hot anions from pairing. r²SCAN, in an earlier build of our DFT code, then aged each by keeping whichever of over 100 local disturbances lowered it, and r²SCAN+rVV10 relaxed it to zero stress. This record uses 3 of them.", "check_against_measurements": "This film and charge haven't been checked. In the method's main check, which it missed, singly charged ions' barriers in SiO₂ and As₂Se₃ were about a quarter too low. Six looser comparisons were from 56% too low to 31% too high, and four disputed or doubtful measurements were missed by factors of 2 to 9.", "known_errors": "Cells' barriers scatter by a median 21% of their mean. A missed chain leaves a barrier too high, and a missed site too low. Searched twice as hard from another seed, 11 barriers under 2.8 eV moved by a mean of 7% (37% at worst). Higher ones are usually too high: 11 moved by a mean of 12% (39% at worst), mostly downwards. The RPA, at r²SCAN's structures, differed from 113 full shells' barriers by a mean of 4%, and VASP's r²SCAN from 14 barriers by 1%. In cells four times as large, 9 barriers at charge +1 moved by a mean of 1.4%, and 3 other saddles weren't found again. Real films have rarer and deeper traps, and other defects, than a few small cells do.", "film_alone": {"atoms_in_a_cell": {"Al": 54, "N": 54}, "density_g_per_cm3": 3.11, "r²SCAN_permittivity_at_Γ_as_a_median_of_three_cells": {"static": 9.71, "optical": 4.26}, "gap_at_Γ_eV": {"r²SCAN": 2.81, "r²SCAN+rVV10": 2.77, "PBEsol": 2.27, "HSE06": 3.54, "DD-PBE0": 4.12}}, "definitions": "A cell's barrier is the highest top on the lowest chain of hops found that takes the guest from its lowest site to a site at least 10 Å away, and counts from the lowest site. The search, in r²SCAN, pulled the guest from the low sites in many directions, ran elastic bands between some of them, converged the saddles that mattered, and relaxed to both sides of each. The other methods were run only at the first site and r²SCAN's one or two highest tops, so they can miss their own highest. It's that atom's own barrier, with no field and no other defect. The charge is the whole cell's, and the barrier has no correction for its images. The film's strain energy is that of its atoms as they stand, with the guest taken away, over the untouched film. Its lasting change compares the last site with the first, each emptied and relaxed. Two of the film's atoms count as bonded up to 0.33 Å over their covalent radii's sum, unless both are Si, Ge, B or P and they share two or more N, O or C neighbours. A bond is listed as broken or made only if their distance also changes by over 0.5 Å, and a metal's contacts with metals, Si or Ge aren't listed.", "this_charge's_mean_energy_over_the_stablest_at_mid-gap_eV": {"r²SCAN": 0.47, "HSE06": 0.28}, "mean_barrier_eV": {"r²SCAN": 3.15, "r²SCAN+rVV10": 3.14, "PBEsol": 3.0, "HSE06": 3.06, "DD-PBE0": 3.06}, "methods_spread_percent_of_r²SCAN's": 5, "methods_agree_on_the_cells'_order": false, "rates": {"about": "log₁₀ of the rate a second of such a move, from each method's mean barrier, with an assumed prefactor of 10¹³ a second, no field, and the film and the charge unchanged. An error of 0.2 eV is 1.5 powers of ten at 400 °C.", "100 °C": {"r²SCAN": -29.5, "r²SCAN+rVV10": -29.4, "PBEsol": -27.5, "HSE06": -28.3, "DD-PBE0": -28.3, "r²SCAN's_slowest_and_fastest_cells": [-36.9, -19.1]}, "400 °C": {"r²SCAN": -10.6, "r²SCAN+rVV10": -10.5, "PBEsol": -9.5, "HSE06": -9.9, "DD-PBE0": -9.9, "r²SCAN's_slowest_and_fastest_cells": [-14.7, -4.8]}}, "by_cell": {"cell 1": {"search": "20 paths that a learned potential proposed, 756 pulls and 32 bands met 227 sites and 91 converged saddles, in 23,116 force calls, of which the last 3,784 gained little or nothing. It had gone on from a lower site that was found after it first ended.", "barrier_eV": {"r²SCAN": 2.38, "r²SCAN+rVV10": 2.36, "PBEsol": 2.4, "HSE06": 2.26, "DD-PBE0": 2.26}, "r²SCAN": {"lowest_site": {"film's_bonds_changed": {"broken": {"Al–N": 4}, "made": {"Al–N": 4}}, "neighbours_Å": "N 2.03, N 2.17, N 2.25, N 2.28, Al 2.38, Al 2.45, Al 2.48", "guest's_Bader_charge_e": -0.14, "cell's_moment_μB": 1.0, "guest's_Hirshfeld_moment_μB": 0.59, "highest_filled_level": {"over_the_film's_valence_edge_eV": -0.03, "share_on_the_guest": 0.5}, "lowest_empty_level": {"over_the_film's_valence_edge_eV": 1.14, "share_on_the_guest": 0.5}, "film's_strain_energy_eV": 2.74, "atoms_within_3.6_Å_of_the_guest_xyz": "N 0.36 1.93 0.51; N -1.75 -1.24 0.37; N 2.19 0.41 -0.27; N 0.71 -0.51 2.11; Al 1.34 0.14 -1.97; Al -2.15 0.08 -1.19; Al 1.70 0.96 1.52; Al -0.65 -1.89 1.77; Al 0.24 2.95 -1.08; N 1.14 1.94 -2.51; Al -0.42 2.86 1.86; Al -0.44 0.07 3.53; Al -2.07 -2.82 -0.71"}, "highest_top": {"distance_from_the_lowest_site_Å": 1.8, "film's_bonds_changed_since_then": {"broken": {"Al–N": 1}}, "neighbours_Å": "N 2.21, N 2.21, N 2.22, Al 2.50, Al 2.54, Al 2.54, Al 2.58", "guest's_Bader_charge_e": 0.12, "cell's_moment_μB": 1.0, "guest's_Hirshfeld_moment_μB": 0.84, "highest_filled_level": {"over_the_film's_valence_edge_eV": 0.55, "share_on_the_guest": 0.7}, "lowest_empty_level": {"over_the_film's_valence_edge_eV": 1.92, "share_on_the_guest": 0.64}, "film's_strain_energy_eV": 1.83, "atoms_within_3.6_Å_of_the_guest_xyz": "N -0.49 0.78 2.00; N 1.19 1.82 -0.40; N -0.62 -1.72 1.26; Al 0.14 1.57 -1.94; Al 0.21 2.24 1.17; Al -1.90 -0.46 1.62; Al 0.68 -0.68 2.39; Al -0.30 -2.60 -0.36; N 2.38 -0.46 1.42; Al 2.74 0.85 0.12; N 1.53 -2.26 -1.12; N -2.96 0.10 0.24; N 0.45 -0.08 -2.95; N -1.69 -2.05 -1.52; Al 2.47 -2.15 0.53; N -1.35 3.03 0.16; Al 2.11 -1.01 -2.40; Al -0.89 -1.44 -3.09; Al -2.98 1.67 -0.89"}, "hops": [{"top_eV": 2.38, "neighbours_at_the_top_Å": "N 2.21, N 2.21, N 2.22, Al 2.50, Al 2.54, Al 2.54, Al 2.58", "next_site_eV": 0.67, "neighbours_there_Å": "N 2.23, N 2.25, N 2.39, N 2.43, Al 2.52, N 2.52, Al 2.55, Al 2.64, Al 2.66, Al 2.75", "guest_moves_Å": 2.3, "film's_largest_move_Å": 1.3, "lesser_sites_passed": 1}, {"top_eV": 1.64, "neighbours_at_the_top_Å": "N 2.05, N 2.17, N 2.25, Al 2.44, Al 2.46, Al 2.48, Al 2.48, N 2.57, N 2.59", "next_site_eV": 0.61, "neighbours_there_Å": "N 2.01, N 2.10, N 2.24, N 2.32, Al 2.37, Al 2.44, Al 2.53, Al 2.54, N 2.64", "guest_moves_Å": 1.8, "film's_largest_move_Å": 1.0}, {"top_eV": 2.27, "neighbours_at_the_top_Å": "N 1.97, N 2.09, Al 2.33, Al 2.37, N 2.40, Al 2.45, Al 3.05", "next_site_eV": 1.13, "neighbours_there_Å": "N 2.12, N 2.18, N 2.19, Al 2.25, Al 2.44, Al 2.51, N 2.57, N 2.70, Al 2.73", "guest_moves_Å": 3.7, "film's_largest_move_Å": 1.0, "lesser_sites_passed": 4}, {"top_eV": 1.83, "top_is": "the highest point of a pull or a band, as no saddle converged", "neighbours_at_the_top_Å": "N 1.94, N 2.03, Al 2.38, Al 2.44, N 2.49", "next_site_eV": 0.65, "neighbours_there_Å": "N 2.14, N 2.17, N 2.20, Al 2.43, Al 2.53, Al 2.56, Al 2.61, N 2.62, Al 2.63, N 2.71", "guest_moves_Å": 3.4, "film's_largest_move_Å": 0.6, "lesser_sites_passed": 5}, {"top_eV": 2.06, "neighbours_at_the_top_Å": "N 1.94, N 2.30, N 2.37, Al 2.39, N 2.43, Al 2.47, Al 2.50, N 2.66", "next_site_eV": 0.61, "neighbours_there_Å": "N 2.19, N 2.22, N 2.35, N 2.41, Al 2.50, N 2.54, Al 2.56, Al 2.58, Al 2.59, Al 2.63", "guest_moves_Å": 3.5, "film's_largest_move_Å": 0.7, "lesser_sites_passed": 3}, {"top_eV": 2.07, "neighbours_at_the_top_Å": "N 2.19, N 2.20, N 2.24, Al 2.30, Al 2.56, Al 2.58, N 2.61, N 2.69, Al 2.95", "next_site_eV": 1.61, "neighbours_there_Å": "N 2.18, N 2.20, N 2.20, N 2.28, Al 2.30, Al 2.47, Al 2.52, N 2.53, N 2.77", "guest_moves_Å": 1.7, "film's_largest_move_Å": 0.5}], "film's_bonds_changed_at_the_end": {"broken": {"Al–N": 5}, "made": {"Al–N": 4}}, "lasting_change_in_the_film_eV": -0.46}}, "cell 2": {"search": "13 paths that a learned potential proposed, 227 pulls and 19 bands met 120 sites and 38 converged saddles, in 11,701 force calls, of which the last 5,165 gained little or nothing.", "barrier_eV": {"r²SCAN": 3.39, "r²SCAN+rVV10": 3.41, "PBEsol": 3.37, "HSE06": 3.27, "DD-PBE0": 3.28}, "r²SCAN": {"lowest_site": {"film's_bonds_changed": {"broken": {"Al–N": 3}, "made": {"Al–N": 2}}, "neighbours_Å": "N 2.00, N 2.00, N 2.41, Al 2.44, Al 2.58", "guest's_Bader_charge_e": 0.02, "cell's_moment_μB": 3.0, "guest's_Hirshfeld_moment_μB": 2.02, "highest_filled_level": {"over_the_film's_valence_edge_eV": 0.39, "share_on_the_guest": 0.37}, "lowest_empty_level": {"over_the_film's_valence_edge_eV": 1.45, "share_on_the_guest": 0.62}, "film's_strain_energy_eV": 2.18, "atoms_within_3.6_Å_of_the_guest_xyz": "N -0.93 -0.43 1.71; N -0.16 1.06 -1.69; N 2.30 -0.60 0.38; Al 2.15 1.15 -0.13; Al 1.53 -1.92 -0.79; Al -2.01 1.37 -1.21; N -0.84 2.59 0.94; Al -0.99 1.41 2.35; Al 0.04 -0.37 -2.91; Al -2.68 -0.89 0.95; Al -0.29 -1.93 2.57; N 1.79 -1.15 -2.50; N -3.22 0.71 0.14; Al 0.71 3.43 0.57; Al 2.55 -1.14 2.23; Al 0.99 2.47 -2.39; N -2.66 -2.39 -0.29; N 2.37 2.46 1.11; N 0.44 -3.51 -0.67"}, "highest_top": {"distance_from_the_lowest_site_Å": 5.7, "film's_bonds_changed_since_then": {"broken": {"Al–N": 3}, "made": {"Al–N": 4}}, "neighbours_Å": "N 1.99, N 2.04, Al 2.33, Al 2.70, Al 2.88", "guest's_Bader_charge_e": 0.1, "cell's_moment_μB": 3.0, "guest's_Hirshfeld_moment_μB": 2.1, "highest_filled_level": {"over_the_film's_valence_edge_eV": 0.26, "share_on_the_guest": 0.62}, "lowest_empty_level": {"over_the_film's_valence_edge_eV": 1.4, "share_on_the_guest": 0.64}, "film's_strain_energy_eV": 3.84, "atoms_within_3.6_Å_of_the_guest_xyz": "N -0.14 1.91 0.52; N -0.05 -1.98 0.45; Al 1.87 -1.20 0.69; Al -1.45 2.08 -0.78; Al -2.33 -0.74 -1.14; N -1.07 -1.28 -2.34; Al -0.10 0.28 -2.87; Al -0.19 -2.61 -1.29; N -2.78 0.84 -0.40; N 1.57 0.77 -2.41; Al -1.10 1.82 2.13; N 2.53 -0.06 1.92; Al -1.29 -2.53 1.70; N 3.13 -0.97 -0.63; Al 1.38 2.98 0.79; N -1.07 1.88 -2.63; N -0.15 0.80 3.32"}, "hops": [{"top_eV": 2.57, "neighbours_at_the_top_Å": "N 2.03, N 2.16, Al 2.24, N 2.30, Al 2.39, Al 2.47, Al 2.51, N 2.66", "next_site_eV": 1.0, "neighbours_there_Å": "N 2.10, N 2.13, N 2.29, Al 2.35, N 2.40, Al 2.42", "guest_moves_Å": 3.1, "film's_largest_move_Å": 1.7, "lesser_sites_passed": 2}, {"top_eV": 3.23, "neighbours_at_the_top_Å": "N 2.00, N 2.06, N 2.32, Al 2.33, Al 2.41, N 2.43, N 2.53, Al 2.56", "next_site_eV": 2.39, "neighbours_there_Å": "N 2.05, N 2.17, N 2.37, Al 2.37, N 2.53, Al 2.60, Al 2.60", "guest_moves_Å": 2.4, "film's_largest_move_Å": 1.3}, {"top_eV": 3.39, "neighbours_at_the_top_Å": "N 1.99, N 2.04, Al 2.33, Al 2.70, Al 2.88", "next_site_eV": 0.31, "neighbours_there_Å": "N 2.01, N 2.24, N 2.26, Al 2.44, N 2.61", "guest_moves_Å": 2.1, "film's_largest_move_Å": 2.1, "lesser_sites_passed": 1}, {"top_eV": 1.96, "neighbours_at_the_top_Å": "N 2.28, N 2.32, N 2.33, Al 2.43, N 2.58, N 2.60, Al 2.60", "next_site_eV": 0.88, "neighbours_there_Å": "N 2.07, N 2.09, Al 2.46, N 2.47, N 2.75", "guest_moves_Å": 2.7, "film's_largest_move_Å": 1.5, "lesser_sites_passed": 2}, {"top_eV": 2.42, "neighbours_at_the_top_Å": "N 2.21, N 2.25, N 2.40, Al 2.42, Al 2.45, Al 2.48, N 2.48, Al 2.53, Al 2.75", "next_site_eV": 1.86, "neighbours_there_Å": "N 2.18, N 2.27, N 2.29, Al 2.41, N 2.50, Al 2.60, Al 2.66, Al 2.67", "guest_moves_Å": 4.6, "film's_largest_move_Å": 1.3, "lesser_sites_passed": 6}, {"top_eV": 2.42, "neighbours_at_the_top_Å": "N 2.21, N 2.21, N 2.39, Al 2.44, Al 2.45, N 2.55, Al 2.58, Al 2.60", "next_site_eV": 1.33, "neighbours_there_Å": "N 2.08, N 2.31, Al 2.41, Al 2.55, Al 2.56, N 2.71, N 2.71", "guest_moves_Å": 5.6, "film's_largest_move_Å": 0.7, "lesser_sites_passed": 2}], "film's_bonds_changed_at_the_end": {"broken": {"Al–N": 2}, "made": {"Al–N": 3}}, "lasting_change_in_the_film_eV": -0.14}}, "cell 3": {"search": "12 paths that a learned potential proposed, 625 pulls and 26 bands met 213 sites and 68 converged saddles, in 21,674 force calls, of which the last 4,923 gained little or nothing.", "barrier_eV": {"r²SCAN": 3.7, "r²SCAN+rVV10": 3.65, "PBEsol": 3.22, "HSE06": 3.65, "DD-PBE0": 3.63}, "r²SCAN": {"lowest_site": {"film's_bonds_changed": {"broken": {"Al–N": 3}, "made": {"Al–N": 2}}, "neighbours_Å": "N 2.03, N 2.04, N 2.12, Al 2.38, Al 2.45, Al 3.07", "guest's_Bader_charge_e": -0.13, "cell's_moment_μB": 1.0, "guest's_Hirshfeld_moment_μB": 0.69, "highest_filled_level": {"over_the_film's_valence_edge_eV": 0.13, "share_on_the_guest": 0.57}, "lowest_empty_level": {"over_the_film's_valence_edge_eV": 0.99, "share_on_the_guest": 0.57}, "film's_strain_energy_eV": 3.04, "atoms_within_3.6_Å_of_the_guest_xyz": "N -0.77 1.80 0.55; N 1.41 -1.40 -0.43; N 0.11 1.11 -1.81; Al -1.53 -1.46 -1.08; Al 1.26 -0.36 -2.06; Al 0.23 2.69 -0.85; Al 0.33 -2.82 0.15; Al -2.04 -1.45 1.77; Al 0.17 2.46 1.96; N -0.45 -2.54 1.80; Al -1.56 1.10 -2.58; Al -2.52 1.57 1.23; Al 2.94 -1.22 0.71; N -2.42 -0.49 -2.30; N -2.96 -1.64 0.16; N 1.91 1.93 2.29"}, "highest_top": {"distance_from_the_lowest_site_Å": 6.2, "film's_bonds_changed_since_then": {"broken": {"Al–N": 4}, "made": {"Al–N": 4}}, "neighbours_Å": "N 1.93, N 2.11, Al 2.28, N 2.45, Al 2.59", "guest's_Bader_charge_e": -0.1, "cell's_moment_μB": 1.0, "guest's_Hirshfeld_moment_μB": 0.63, "highest_filled_level": {"over_the_film's_valence_edge_eV": 0.21, "share_on_the_guest": 0.36}, "lowest_empty_level": {"over_the_film's_valence_edge_eV": 1.26, "share_on_the_guest": 0.57}, "film's_strain_energy_eV": 3.56, "atoms_within_3.6_Å_of_the_guest_xyz": "N -1.62 1.00 -0.33; N 0.94 -1.85 -0.39; Al 1.92 1.22 -0.27; N 1.95 0.25 1.46; Al -1.94 0.66 1.52; Al 1.44 -1.58 1.47; Al -0.88 -2.28 -0.92; Al 2.07 -0.83 -1.66; N -0.30 -0.82 -2.72; N 1.83 1.01 -2.09; Al 1.06 1.80 2.10; N -0.58 1.24 2.75; Al -2.89 0.04 -1.32; N -2.57 -1.72 -1.11; Al -1.60 2.63 -1.28; N 1.77 2.77 0.59; Al 0.35 0.87 -3.25; N 0.17 -1.82 2.87; N -2.75 -0.95 2.09"}, "hops": [{"top_eV": 3.59, "neighbours_at_the_top_Å": "N 2.13, N 2.15, N 2.20, N 2.25, Al 2.34, Al 2.36, Al 2.44, Al 2.45", "next_site_eV": 1.48, "neighbours_there_Å": "N 2.01, N 2.19, N 2.36, N 2.39, Al 2.43, Al 2.45, Al 2.49, N 2.73", "guest_moves_Å": 4.0, "film's_largest_move_Å": 1.5, "lesser_sites_passed": 6}, {"top_eV": 3.23, "neighbours_at_the_top_Å": "N 2.17, N 2.20, N 2.28, Al 2.29, Al 2.33, N 2.40, Al 2.59, N 2.62, Al 2.93", "next_site_eV": 2.18, "neighbours_there_Å": "N 2.20, N 2.24, N 2.31, Al 2.32, N 2.36, Al 2.40, Al 2.45, Al 2.56, N 2.62, N 2.70", "guest_moves_Å": 1.8, "film's_largest_move_Å": 1.2, "lesser_sites_passed": 1}, {"top_eV": 3.7, "neighbours_at_the_top_Å": "N 1.93, N 2.11, Al 2.28, N 2.45, Al 2.59", "next_site_eV": 2.56, "neighbours_there_Å": "N 1.94, N 2.05, N 2.22, Al 2.37, Al 2.39, N 2.50, N 2.59", "guest_moves_Å": 2.2, "film's_largest_move_Å": 1.0, "lesser_sites_passed": 4}, {"top_eV": 3.43, "neighbours_at_the_top_Å": "N 1.83, N 2.11, N 2.22, Al 2.40, Al 2.42, N 2.45, Al 2.48", "next_site_eV": 2.2, "neighbours_there_Å": "N 1.99, N 2.01, N 2.03, Al 2.23, Al 2.36, N 2.71", "guest_moves_Å": 0.7, "film's_largest_move_Å": 1.1}, {"top_eV": 3.02, "neighbours_at_the_top_Å": "N 1.99, N 2.05, N 2.08, Al 2.23, Al 2.45, Al 2.49, N 2.53, N 2.65", "next_site_eV": 1.81, "neighbours_there_Å": "N 1.85, N 1.93, Al 2.42, Al 2.42", "guest_moves_Å": 1.8, "film's_largest_move_Å": 1.6, "lesser_sites_passed": 1}, {"top_eV": 3.32, "neighbours_at_the_top_Å": "N 1.96, N 2.25, Al 2.45, N 2.52, N 2.74, Al 2.87", "next_site_eV": 2.52, "neighbours_there_Å": "N 2.08, N 2.24, N 2.29, Al 2.31, N 2.32, N 2.34, Al 2.40, Al 2.40, Al 2.51", "guest_moves_Å": 2.8, "film's_largest_move_Å": 1.6, "lesser_sites_passed": 3}], "film's_bonds_changed_at_the_end": {"broken": {"Al–N": 2}, "made": {"Al–N": 3}}, "lasting_change_in_the_film_eV": -0.69}}}, "run_times": ["further relaxations at one charge, in r²SCAN at the searches' cutoff, in our DFT code, 3 runs (109 atoms): 85 to 136 s each on one H200.", "a stretch of the search for hops, in r²SCAN at the searches' cutoff, in our DFT code, 5 runs (109 atoms): 754 to 2,423 s each on one H200.", "bands that could complete a lower chain, in r²SCAN at the searches' cutoff, in our DFT code, 5 runs (109 atoms): 85 to 116 s each on one H100.", "a stretch of the search for hops, in r²SCAN at the searches' cutoff, in our DFT code, 4 runs (109 atoms): 703 to 1,617 s each on one H100.", "relaxations of the film with the guest taken out, in r²SCAN at the searches' cutoff, in our DFT code, 4 runs (108 atoms): 111 to 347 s each on 4 vCPUs (AMD EPYC, AMD EPYC 9755).", "single points in r²SCAN, with the search for lower states, in our DFT code, 13 runs (108 to 109 atoms): 48 to 1,109 s each on 8 vCPUs (AMD EPYC, AMD EPYC 9755).", "searches for saddles and their ends with a learned potential, and not DFT, 6 runs (109 atoms): 175 to 558 s each on one shared H100.", "saddles from proposed paths, in r²SCAN at the searches' cutoff, in our DFT code (109 atoms): 454 s on one H100.", "single points in r²SCAN, then r²SCAN+rVV10, then PBEsol, with the search for lower states, in our DFT code, 9 runs (109 atoms): 147 to 252 s each on 8 vCPUs (AMD EPYC, AMD EPYC 9755).", "single points in HSE06, then DD-PBE0, with the search for lower states, in our DFT code, 5 runs (109 atoms): 26 to 36 s each on one H100.", "saddles from proposed paths, in r²SCAN at the searches' cutoff, in our DFT code, 2 runs (109 atoms): 388 to 480 s each on one H200.", "single points in HSE06, then DD-PBE0, with the search for lower states, in our DFT code, 4 runs (109 atoms): 24 to 33 s each on one H200."]}